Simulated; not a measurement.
{"title": "Ligand's removal by a reducing agent's fragment, on bare Cu(111): first SiF₄ dissociates at its bond to F; and in this step the two parts join again and leave", "sort": "ligand's removal by a reducing agent's fragment", "process": "Steps of this sort occur in the reducing step of a metal's deposition. These molecules and this surface are one of many combinations that were calculated for comparison, and need not be a working process.", "equation": "F* + SiF₃* → SiF₄", "notation": "A star marks what is bound to the surface.", "surface": "bare Cu(111), carrying the product of SiF₄ → SiF₃* + F*. Its Si atom is bonded to two Cu of the face's own", "molecules": ["SiF₄, silicon tetrafluoride"], "series": [{"series": "on several surfaces: first SiF₄ dissociates at its bond to F; and in this step the two parts join again and leave", "what_changes": "the surface", "here": "bare Cu(111)"}, {"series": "on bare Cu(111): first a precursor of Si dissociates at its bond to F; and in this step the two parts join again and leave", "what_changes": "the rest of the precursor", "here": "SiF₄"}], "method": {"slab": "The slab was cut from the bulk crystal, with 4 atomic layers. The lowest 2 are held at the bulk's places. The cell has r²SCAN+rVV10's own lattice constants. For this record DFT relaxed all but the 32 held atoms of the slab's 69 (Cu₆₄SiF₄), in a periodic cell of 10.07 by 10.07 Å at 120° (0.88 nm²) that is 25 Å high.", "dft": "Plane-wave PAW DFT in our DFT code, with a cutoff of 570 eV (around which the plane waves fade out), a 4×4 mesh of k-points shifted from Γ by 0.5 and 0.5 of a step, Gaussian smearing of 0.2 eV and a dipole correction. Each gas is one molecule in a box, at the same cutoff. Structures were converged on r²SCAN+rVV10's own forces, to 0.03 eV/Å unless a doubt says otherwise, by our optimiser, in which a learned potential only chooses the next point. Each energy is then a single point with a search for lower electronic states, magnetic ones included. The values in rev-vdW-DF2 and RPBE are such single points on r²SCAN+rVV10's structures, and not those methods' own minima or saddles. RPBE has no dispersion term, so can put a state that dispersion binds, as it does a large adsorbed molecule, far too high.", "search": "Paths were searched with the potential PET-MAD (PET-MAD-S 1.6, learned from r²SCAN without spin), with D3(BJ) added. From 1 choice of reacting atoms it relaxed 189 poses with the bonds half made, tried to climb from 1 of them to saddles, and drove the bonds from 20 other starts, and found 21 paths, repeats included. A second learned potential made 117 further searches for saddles. 4 of the lowest paths were then tried in DFT. The record gives one that runs downhill from the gas if there is one, and otherwise the lowest, preferring those without side reactions. Each saddle has a negative curvature in DFT, and was followed down on both sides. A lower path, or another reaction altogether, may exist.", "zero_point_terms": "They are harmonic, from the vibrations of 10 atoms at and around the reacting bonds, with all the others held. Each is for r²SCAN+rVV10's own states, and needn't suit a method whose value is between others.", "warnings": "The optimiser's points go through the program's interface for dynamics, which can warn of a trajectory's energy whenever the search jumps to an unrelated structure. A real change of electronic state at a given structure shows against its single point, and is then listed as a doubt."}, "known_errors": ["This sort of step hasn't been checked against measurements. Where 17 of our saddles' energies from the gas were set against experiments, mostly for small molecules on silicon and metals, r²SCAN+rVV10 was off by 0.38 eV on average (70% of their mean size), and too low in 16. On the same structures the error was 0.30 eV (55%) in rev-vdW-DF2, 0.28 eV (51%) in RPBE.", "In 97 random steps of this kind, searched with one potential, a second search with twice the tries found a path more than 0.1 eV lower, or one with no barrier, in 16, where barriers averaged 0.9 eV. Three slower ones hadn't ended, and neither search can find a mechanism that wasn't among its routes.", "On our structures, mostly of non-metals, VASP's single points repeated 133 of r²SCAN+rVV10's barriers to 0.008 eV on average (1% of their mean size), and 159 reaction energies to 0.012 eV (1%). A finer k-mesh moved such values by under 0.01 eV on average (under 1%), and by 0.17 eV at most.", "Energies are electronic ones, extrapolated to no smearing, with no zero-point, thermal or entropy terms and no spin–orbit coupling. They hold for this slab and coverage, and the slab's size wasn't varied for this case."], "doubts": ["Some of these results are doubtful; see the notes after them."], "reacting_bonds": {"site_and_mechanism": "from neighbouring sites", "bonds_to_form": ["Si65–F67"], "bonds_free_to_break_or_stay": ["Si65–Cu63", "Si65–Cu64", "F67–Cu57", "F67–Cu60", "F67–Cu61"]}, "outcome": "One saddle was found on the path.", "values": [{"quantity": "barrier", "definition": "The energy of the saddle less that of the surface before the step. The path itself starts 0.06 eV above the latter, and no barrier between those two was calculated.", "eV": {"r²SCAN+rVV10": 0.34, "rev-vdW-DF2": 0.26, "RPBE": 0.33}, "agreement": "The slab's 2 methods with dispersion span 0.08 eV, or 24% of r²SCAN+rVV10's value.", "zero_point_term_to_add_eV": {"r²SCAN+rVV10": -0.01}}, {"quantity": "reverse barrier", "definition": "The energy of the saddle less that of the path's end.", "eV": {"r²SCAN+rVV10": 0.17, "rev-vdW-DF2": 0.2, "RPBE": 0.23}, "agreement": "The slab's 2 methods with dispersion span 0.03 eV, or 18% of r²SCAN+rVV10's value.", "zero_point_term_to_add_eV": {"r²SCAN+rVV10": -0.02}}, {"quantity": "reaction energy", "definition": "The energy of the products apart less that of the surface before the step. It's negative where the step releases energy. The surface after was relaxed from this path's end, and may not be in its lowest form.", "eV": {"r²SCAN+rVV10": -0.48, "rev-vdW-DF2": -0.84, "RPBE": -1.56}, "agreement": "The slab's 2 methods with dispersion agree on the sign, and span 0.36 eV, or 75% of r²SCAN+rVV10's value. RPBE, without dispersion, has the same sign as r²SCAN+rVV10.", "zero_point_term_to_add_eV": {"r²SCAN+rVV10": 0.04}}, {"quantity": "reaction energy before anything leaves", "definition": "The energy of the path's end less that of the surface before the step.", "eV": {"r²SCAN+rVV10": 0.17, "rev-vdW-DF2": 0.07, "RPBE": 0.1}, "agreement": "The slab's 2 methods with dispersion agree on the sign, and span 0.10 eV, or 59% of r²SCAN+rVV10's value. RPBE, without dispersion, has the same sign as r²SCAN+rVV10.", "zero_point_term_to_add_eV": {"r²SCAN+rVV10": 0.01}}, {"quantity": "desorption energy of what leaves", "definition": "The energy of the products apart less that of the path's end. It includes the surface's relaxation afterwards, and no barrier to it was searched for.", "eV": {"r²SCAN+rVV10": -0.65, "rev-vdW-DF2": -0.91, "RPBE": -1.66}, "agreement": "The slab's 2 methods with dispersion agree on the sign, and span 0.26 eV, or 40% of r²SCAN+rVV10's value. RPBE, without dispersion, has the same sign as r²SCAN+rVV10.", "zero_point_term_to_add_eV": {"r²SCAN+rVV10": 0.03}}], "rate_constants": {"about": "log₁₀ of rates in s⁻¹ over one saddle at one site, by harmonic transition-state theory. Each takes its method's energies, and r²SCAN+rVV10's quantum vibrations of the atoms that the zero-point terms cover, with those under 50 cm⁻¹ raised to that. The spread is that of the methods with dispersion. It isn't the whole error, since tunnelling, other paths, anharmonic motion and the other atoms' entropy are left out. None is given where a barrier is too low for the theory, or from a molecule that the method binds by under 3kT. They haven't been checked against measurements, and aren't rates of growth or etching.", "tables": [{"of": "From the surface before the step over the saddle.", "rates": [{"celsius": 100, "log10_per_second": {"r²SCAN+rVV10": 7.8, "rev-vdW-DF2": 8.9, "RPBE": 8.0}, "spread_in_decades": 1.1}, {"celsius": 200, "log10_per_second": {"r²SCAN+rVV10": 8.8, "rev-vdW-DF2": 9.6, "RPBE": 8.9}, "spread_in_decades": 0.8}, {"celsius": 300, "log10_per_second": {"r²SCAN+rVV10": 9.4, "rev-vdW-DF2": 10.1, "RPBE": 9.5}, "spread_in_decades": 0.7}, {"celsius": 400, "log10_per_second": {"r²SCAN+rVV10": 9.9, "rev-vdW-DF2": 10.4, "RPBE": 9.9}, "spread_in_decades": 0.5}]}]}, "notes": ["A separate search over sites and conformers found no product of this equation alone that lies more than 0.05 eV below this path's."], "states": {"about": "All of these are r²SCAN+rVV10's, unless a key names another method. An atom's number is its place in the cell, and a bonded neighbour is any atom within about 1.3 times the sum of the covalent radii, which at a saddle can be a mere contact. Energies count from the surface before the step, with any arriving gas far away. An imaginary wavenumber is from DFT's curvature along a direction that the optimiser's model gave, so its size is a lower limit. Where a molecule has no bound empty level, its LUMO is a state of its box. A d band's centre is taken from 10 eV below the Fermi level to 5 eV above. The dipole is the whole cell's, and is positive where its positive end is on top.", "in_order": [{"state": "the surface before the step", "is": "a minimum", "energy_eV": 0.0, "lengths_Å": {"Si65–F67": 4.75, "Si65–Cu63": 2.27, "Si65–Cu64": 2.85, "F67–Cu57": 2.04, "F67–Cu60": 2.04, "F67–Cu61": 2.04}, "bonded_neighbours_Å": {"Cu57": "F67 2.04, 9 Cu at 2.47 to 2.65", "Cu60": "F67 2.04, 9 Cu at 2.46 to 2.65", "Cu61": "F67 2.04, 9 Cu at 2.47 to 2.65", "Cu63": "Si65 2.27, 9 Cu at 2.47 to 2.53", "Cu64": "9 Cu at 2.47 to 2.55, Si65 2.85", "Si65": "F66 1.59, F69 1.59, F68 1.60, Cu63 2.27, Cu64 2.85", "F67": "Cu60 2.04, Cu61 2.04, Cu57 2.04"}, "bader_charges_e": {"Cu57": 0.19, "Cu60": 0.2, "Cu61": 0.2, "Cu63": -0.21, "Cu64": 0.07, "Si65": 2.51, "F67": -0.71}, "work_function_eV": 5.71, "d_band_centres_from_the_fermi_level_eV": {"Cu57": -2.61, "Cu60": -2.61, "Cu61": -2.61, "Cu63": -3.29, "Cu64": -2.73}, "dipole_e_Å": -0.37}, {"state": "the path's start", "is": "a minimum", "energy_eV": 0.06, "lengths_Å": {"Si65–F67": 3.46, "Si65–Cu63": 5.02, "Si65–Cu64": 2.97, "F67–Cu57": 2.06, "F67–Cu60": 2.06, "F67–Cu61": 3.31}, "other_bonds_since_the_reactants": "Cu56–F67 and Cu61–Si65 formed"}, {"state": "the saddle", "is": "a saddle", "energy_eV": 0.34, "lengths_Å": {"Si65–F67": 2.11, "Si65–Cu63": 4.99, "Si65–Cu64": 2.93, "F67–Cu57": 2.11, "F67–Cu60": 2.09, "F67–Cu61": 2.57}, "angles_deg": {"Cu63–Si65–F67": 94, "Cu64–Si65–F67": 86, "Cu57–F67–Si65": 119, "Cu60–F67–Si65": 103, "Cu61–F67–Si65": 58}, "imaginary_wavenumber_per_cm": 155, "bonded_neighbours_Å": {"Cu57": "F67 2.11, 9 Cu at 2.50 to 2.61", "Cu60": "F67 2.09, 9 Cu at 2.47 to 2.64", "Cu61": "Si65 2.30, 9 Cu at 2.44 to 2.64", "Cu63": "9 Cu at 2.49 to 2.52", "Cu64": "9 Cu at 2.50 to 2.53", "Si65": "F68 1.58, F66 1.59, F69 1.65, F67 2.11, Cu61 2.30", "F67": "Cu60 2.09, Cu57 2.11, Si65 2.11"}, "bader_charges_e": {"Cu57": 0.18, "Cu60": 0.19, "Cu61": -0.18, "Cu63": -0.01, "Cu64": 0.03, "Si65": 2.67, "F67": -0.76}, "work_function_eV": 5.87, "dipole_e_Å": -0.45, "other_bonds_since_the_reactants": "Cu61–Si65 formed"}, {"state": "the path's end", "is": "a minimum", "energy_eV": 0.17, "lengths_Å": {"Si65–F67": 1.7, "Si65–Cu63": 4.66, "Si65–Cu64": 2.76, "F67–Cu57": 3.13, "F67–Cu60": 2.16, "F67–Cu61": 2.89}, "bonded_neighbours_Å": {"Cu57": "9 Cu at 2.49 to 2.55", "Cu60": "F67 2.16, 9 Cu at 2.51 to 2.55", "Cu61": "9 Cu at 2.50 to 2.54, Si65 2.50", "Cu63": "9 Cu at 2.49 to 2.53", "Cu64": "9 Cu at 2.49 to 2.53, Si65 2.76", "Si65": "F68 1.59, F66 1.60, F67 1.70, F69 1.70, Cu61 2.50, Cu64 2.76", "F67": "Si65 1.70, Cu60 2.16"}, "bader_charges_e": {"Cu57": 0.01, "Cu60": 0.17, "Cu61": -0.14, "Cu63": -0.01, "Cu64": -0.01, "Si65": 2.88, "F67": -0.86}, "work_function_eV": 5.93, "dipole_e_Å": -0.48, "other_bonds_since_the_reactants": "Cu49–F69 and Cu61–Si65 formed"}, {"state": "the surface after the step", "is": "a minimum", "bonded_neighbours_Å": {"Cu57": "9 Cu at 2.50 to 2.52", "Cu60": "9 Cu at 2.50 to 2.52", "Cu61": "9 Cu at 2.50 to 2.52", "Cu63": "9 Cu at 2.50 to 2.52", "Cu64": "9 Cu at 2.50 to 2.52"}, "bader_charges_e": {"Cu57": -0.03, "Cu60": -0.03, "Cu61": -0.03, "Cu63": -0.03, "Cu64": -0.03}, "work_function_eV": 4.93, "dipole_e_Å": 0.0}, {"state": "the leaving gas", "is": "a molecule of SiF₄", "lengths_Å": {"Si65–F67": 1.56}, "bonded_neighbours_Å": {"Si65": "F66 1.56, F68 1.56, F69 1.56, F67 1.56", "F67": "Si65 1.56"}, "bader_charges_e": {"Si65": 3.4, "F67": -0.85}, "homo_lumo_gap_eV": {"r²SCAN+rVV10": 10.54}}]}, "structures": {"about": "Positions in Å of the reacting groups and the atoms that hold them, with the vacuum along +z. The slab is periodic in its plane, so two bonded atoms may be printed a cell apart. The minima and saddles are r²SCAN+rVV10's.", "the path's start": "Cu49 10.06 5.82 12.16; Cu56 3.71 3.61 12.18; Cu57 5.03 5.87 12.18; Cu60 6.32 3.61 12.17; Cu61 7.60 5.83 12.13; Cu63 10.06 1.46 12.13; Cu64 8.81 3.64 12.15; Si65 8.17 5.56 14.32; F66 8.05 4.09 14.90; F67 5.01 4.36 13.58; F68 7.14 6.43 15.16; F69 9.61 6.06 14.82", "the saddle": "Cu49 10.07 5.82 12.20; Cu56 3.73 3.61 12.11; Cu57 5.00 5.83 12.20; Cu60 6.27 3.58 12.17; Cu61 7.61 5.85 12.07; Cu63 10.06 1.46 12.13; Cu64 8.79 3.64 12.14; Si65 7.95 5.43 14.30; F66 8.02 3.98 14.96; F67 5.98 4.86 13.80; F68 7.24 6.45 15.29; F69 9.52 5.88 14.54", "the path's end": "Cu49 10.08 5.83 12.18; Cu56 3.75 3.63 12.12; Cu57 5.02 5.84 12.13; Cu60 6.28 3.63 12.18; Cu61 7.54 5.81 12.13; Cu63 10.06 1.46 12.13; Cu64 8.80 3.64 12.13; Si65 8.03 4.96 14.43; F66 8.77 3.68 15.05; F67 6.55 4.14 14.27; F68 7.47 5.95 15.53; F69 9.49 5.83 14.26"}, "notes_on_the_results": {"doubts": ["At the path's end the leaving molecule's central atom is still bonded to the metal. Its release may have a saddle of its own, which wasn't sought, so the largest rise may be too low.", "The products apart lie below the path's end, so the surface or the molecule has rearranged, and the desorption energy is no plain binding energy."]}, "run_times": ["search for the lowest product with the learned potential PET-MAD and D3(BJ), 2 runs (69 atoms): 103 to 492 s each on 16 vCPUs (AMD EPYC).", "first guesses at the step's saddles with the learned potential PET-MAD and D3(BJ), 2 runs (69 atoms): 331 to 451 s each on 16 vCPUs (AMD EPYC).", "relaxations with a learned potential, and not DFT, 2 runs (64 to 69 atoms): 3 to 34 s each on one shared H100.", "checks of the proposed structures with the learned potential PET-MAD and D3(BJ), 3 runs (69 atoms): 17 to 118 s each on 8 vCPUs (AMD EPYC, Intel Xeon).", "r²SCAN+rVV10 relaxation in our DFT code, with the learned potential PET-MAD choosing the steps, 10 runs (64 to 69 atoms): 129 to 989 s each on 16 vCPUs (AMD EPYC, Intel Xeon).", "r²SCAN+rVV10 single point in our DFT code, with a search for lower electronic states, 13 runs (64 to 69 atoms): 607 to 2,343 s each on 16 vCPUs (AMD EPYC, AMD EPYC 9755, Intel Xeon).", "r²SCAN+rVV10 relaxation of a molecule in our DFT code, with the learned potential PET-MAD choosing the steps, 2 runs (5 atoms): 48 to 63 s each on 8 vCPUs (Intel Xeon).", "r²SCAN+rVV10 single point of a molecule in our DFT code, with a search for lower electronic states, 2 runs (5 atoms): 42 to 49 s each on 8 vCPUs (AMD EPYC 9755, Intel Xeon).", "search for the step's paths with the learned potential PET-MAD and D3(BJ) (69 atoms): 1,083 s on 16 vCPUs (Intel Xeon).", "searches for saddles and their ends with a learned potential, and not DFT, 3 runs (69 atoms): 2 to 106 s each on one shared H100.", "turning groups about their bonds, with no energies: 3 s on 4 vCPUs (AMD EPYC).", "r²SCAN+rVV10 search for saddles and their ends in our DFT code, with the learned potential PET-MAD choosing the steps (69 atoms): 4,245 s on 16 vCPUs (Intel Xeon).", "rev-vdW-DF2 single point of a molecule in our DFT code, with a search for lower electronic states (5 atoms): 40 s on 8 vCPUs (Intel Xeon).", "RPBE single point of a molecule in our DFT code, with a search for lower electronic states (5 atoms): 22 s on 8 vCPUs (Intel Xeon).", "rev-vdW-DF2 single point in our DFT code, with a search for lower electronic states (69 atoms): 818 s on 16 vCPUs (AMD EPYC 9755).", "RPBE single point in our DFT code, with a search for lower electronic states (69 atoms): 426 s on 16 vCPUs (AMD EPYC).", "rev-vdW-DF2 single points on 3 structures in our DFT code, with a search for lower electronic states (69 atoms): 1,576 s on 16 vCPUs (Intel Xeon 6975P-C).", "RPBE single points on 3 structures in our DFT code, with a search for lower electronic states (69 atoms): 1,339 s on 16 vCPUs (AMD EPYC).", "r²SCAN+rVV10 force constants by finite differences in our DFT code, 4 runs (64 to 69 atoms): 1,675 to 4,895 s each on 16 vCPUs (AMD EPYC 9755, Intel Xeon).", "r²SCAN+rVV10 force constants by finite differences in our DFT code (5 atoms): 180 s on 8 vCPUs (Intel Xeon)."]}